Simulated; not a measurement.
{"formula": "Tb3WO6(BO3)", "space_group": "P6_3", "property": "dielectric response", "method": {"name": "r²SCAN perturbation theory, at 0 K", "program": "our DFT code", "known_error": "In our tests against measurements, in r²SCAN, electronic permittivities under 5, in transition metals' compounds, were typically 10% off (4 crystals), and static ones under 20 were 4% off (85, mostly measured at room temperature); in oxides with 4f in the core, three electronic ones were within 7% and four static ones under 30 were 1 to 22% off."}, "notes": ["The indices and the reflectance, at normal incidence, hold well below the gap and above the vibrations, and the polarisability is by Clausius and Mossotti's relation. A single permittivity is a mean over directions, and the single index and the reflectance follow from the mean electronic permittivity. The principal indices are listed lowest first, and the birefringence is their spread.", "Tensors have x along a and y in the plane of a and b, and a Born tensor is that of the atom at its site's listed position, with a row for each direction of the field. An element's sites are numbered in the structure's order.", "The listed frequencies are harmonic, at Γ and transverse, with each degenerate set given once. Stability away from Γ wasn't calculated.", "The static permittivity is for a cell that keeps its shape, so it leaves out any part from a piezoelectric strain.", "The values leave out spin–orbit coupling.", "The remaining notes are on the crystal's structure and ground state.", "Tb is calculated as trivalent, with its 4f electrons held in the core, so their moment and levels are left out. Its PAW file is pslibrary's, regenerated with an added f projector that was set by agreement with VASP.", "Tb's filled 4f level can really lie above the anions' bands, and narrow the gap greatly.", "The gap in r²SCAN is usually too narrow, unless a real 4f level lies inside it.", "The ground state's values with spin–orbit coupling are our DFT code's without it, plus the changes that VASP finds in r²SCAN, since our DFT code can't add it with our PAW files that hold 4f electrons in the core."], "structure": {"cell": {"a": 8.478, "c": 5.363}, "sites": [["Tb", "6c", 0.0833, 0.358, 0], ["W", "2b", "1/3", "2/3", 0.458], ["B", "2a", 0, 0, 0.3368], ["O", "6c", 0.0523, 0.181, 0.3462], ["O", "6c", 0.1337, 0.619, 0.2245], ["O", "6c", 0.1977, 0.7315, 0.6653]], "relaxed_in": "r²SCAN", "starting_structure": "a calculated one from the Materials Project"}, "values": {"static_permittivity": 14.8, "electronic_permittivity": 4.13, "ionic_permittivity": 10.6, "refractive_index": 2.03, "principal_refractive_indices": [2.023, 2.023, 2.05], "birefringence": 0.027, "reflectance_below_the_gap": 0.116, "electronic_polarisability_Å3_per_formula_unit": 20.3, "static_permittivity_tensor": [[14.2, 0, 0], [0, 14.2, 0], [0, 0, 15.8]], "electronic_permittivity_tensor": [[4.09, 0, 0], [0, 4.09, 0], [0, 0, 4.2]], "born_charges_e": [{"site": "Tb", "mean": 4.0, "tensor": [[3.91, 0.41, -0.03], [0.43, 4.07, -0.07], [-0.17, 0.37, 4.02]]}, {"site": "W", "mean": 6.26, "tensor": [[5.74, 0.11, 0], [-0.11, 5.74, 0], [0, 0, 7.29]]}, {"site": "B", "mean": 2.22, "tensor": [[2.85, -0.07, 0], [0.07, 2.85, 0], [0, 0, 0.95]]}, {"site": "O1", "mean": -2.1, "tensor": [[-2.06, 0.2, -0.2], [0.03, -2.63, 0.27], [-0.25, 0.23, -1.6]]}, {"site": "O2", "mean": -2.33, "tensor": [[-2.56, -0.21, -0.55], [-0.14, -1.91, -0.37], [-0.64, -0.37, -2.53]]}, {"site": "O3", "mean": -2.4, "tensor": [[-3.01, 0.29, 0.9], [0.39, -1.54, -0.96], [0.85, -0.75, -2.64]]}], "infrared_active_frequencies_cm-1": [93, 98, 122, 131, 154, 159, 189, 213, 232, 262, 267, 301, 311, 320, 394, 405, 499, 548, 569, 574, 617, 675, 708, 841, 961, 1341], "permittivity_that_each_adds": [0.03, 0.11, 0.43, 0.12, 1.35, 1.46, 0.13, 1.43, 0.19, 0.4, 0.6, 0.68, 0.05, 0.44, 1.06, 1.07, 0.19, 0.07, 0.0, 0.16, 0.07, 0.07, 0.32, 0.04, 0.0, 0.13], "other_optical_frequencies_cm-1": [96, 97, 105, 112, 127, 137, 179, 186, 214, 255, 256, 265, 301, 306, 375, 378, 398, 442, 504, 562, 580, 601, 605, 696, 789, 834, 950, 1287], "highest_polar_longitudinal_frequency_cm-1": 1379}, "ground_state": {"method": "r²SCAN", "program": "our DFT code", "energy_above_hull_meV_per_atom": 3, "magnetic_order_without_4f_moments": "none"}, "notes_on_the_results": {"notes": ["Of the 10.6 that the ions add to the mean permittivity, 1.46 comes from the vibration at 159 cm⁻¹ (kinetic energy 36% W, 35% Tb and 29% O), 1.43 from that at 213 cm⁻¹ (72% O and 16% Tb) and 1.35 from that at 154 cm⁻¹ (67% O and 22% Tb). The lowest vibration that adds 0.1 or more is at 98 cm⁻¹ (79% Tb and 17% O), and adds 0.11. The polar vibrations' mean frequency, weighted by what each adds and taken over inverse squares, is 209 cm⁻¹.", "The lowest optical vibration's kinetic energy is 80% Tb and 19% O, and the highest one's 74% B and 26% O."]}, "run_times": {"this_property": ["Our DFT code, r²SCAN DFPT Γ-point phonons, permittivity and Born charges with their ground state (28 atoms, 45 k-points): 39 min on 4 vCPUs (AMD EPYC 9R45)."]}}